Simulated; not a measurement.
{"title": "In dissolved in hexagonal MoC", "series": ["Guests in hexagonal MoC, between the sites", "Guests in hexagonal MoC, on the C site", "Guests in hexagonal MoC, on the Mo site", "In in conducting carbides, between the sites", "In in conducting carbides, on a metal's site", "In in conducting carbides, on a non-metal's site"], "method": "Plane-wave PAW DFT in our DFT code, in a neutral periodic cell of the ideal crystal, of fixed size, at 0 K, with no zero-point energy or spin–orbit coupling. The learned potential PET-OMat-S 1.0 proposed starting structures, and gives none of the values. r²SCAN relaxed them with quicker settings: a 2×2×2 k-mesh, a smearing of 0.2 eV, coarser grids, larger cores for a host's late metals, and plane waves that fade out around 390 eV. r²SCAN's energies are single points at those structures, on a 6×6×6 mesh (interpolated from a coarser one) with that cutoff at 450 eV and a search for lower electronic and magnetic states, and are extrapolated from a smearing of 0.1 eV to none. PBEsol, RPBE and optB86b-vdW gave single points on the coarse mesh, with spin only where r²SCAN has moments and with those structures stretched to each one's own lattice, and take r²SCAN's correction for the mesh.", "definitions": "A solution energy is that of putting one guest atom in the crystal, and is positive where that costs energy. The guest comes from body-centred tetragonal In. A removed host atom goes to a reservoir at either of two limits. Each is where the host meets that pure element (body-centred cubic Mo; diamond) or, if that comes first, where the other element's vacancies cost nothing. Each method has its own limits, which are named as in r²SCAN. These are outer bounds, which ignore antisites, the host's other compounds and any that the guest would form. A relaxation volume is by how much the defect would swell the crystal at a fixed shape (which the bulk modulus also assumes), from the cell's pressure. The strain energy is roughly what that swelling would take off the solution energy, and hasn't been taken off. A route's highest saddle includes the making of any vacancy, and so is its activation energy in equilibrium, along its easiest direction. Routes and sites that aren't listed aren't compared, and may be lower.", "known_errors": "These solution energies haven't been checked against measurements. Interstitials' barriers in compounds haven't been checked against measurements. In compounds, activation energies were on average 51% off the measured ones, and 9 of 10 were too high. That misses our mark for the values. In tests, a final mesh 1.6 times as dense moved 9 solution energies by 0.03 eV on average (0.9% of their size, and 0.06 eV at most). Cells of twice the size moved 15 solution energies by 0.05 eV on average (1.4% of their size, and 0.19 eV at most). VASP in our DFT code's place moved 9 solution energies by 0.01 eV on average (0.3% of their size, and 0.03 eV at most).", "doubts": ["Some of these results are doubtful; see the notes after them."], "host": {"name": "hexagonal MoC", "structure": "WC type", "space_group": "P-6m2 (187)", "r²SCAN lattice constants, Å": [2.912, 2.912, 2.817], "r²SCAN bulk modulus, GPa": 365, "supercell": "128 sites, at least 11.27 Å from their images", "formation energy, eV per atom": {"r²SCAN": -0.21, "PBEsol": -0.23, "RPBE": -0.18, "optB86b-vdW": -0.23}, "r²SCAN mean Bader charges, e": {"Mo": 1.34, "C": -1.34}, "r²SCAN chemical potentials, in eV from the pure elements'": {"Mo-rich": {"Mo": 0.0, "C": -0.43}, "C-rich": {"Mo": -0.43, "C": 0.0}}}, "sites": {"on the Mo site": {"solution energy, eV": {"against pure Mo": {"r²SCAN": 5.16, "PBEsol": 5.23, "RPBE": 5.24, "optB86b-vdW": 5.23}, "Mo-rich": {"r²SCAN": 5.16, "PBEsol": 5.23, "RPBE": 5.24, "optB86b-vdW": 5.23}, "C-rich": {"r²SCAN": 4.73, "PBEsol": 4.78, "RPBE": 4.87, "optB86b-vdW": 4.78}}, "agreement": "r²SCAN, PBEsol, RPBE and optB86b-vdW put its value against pure Mo from 5.16 to 5.24 eV, a spread of 2% of r²SCAN's value.", "in r²SCAN": {"guest's nearest atoms' distances, Å": {"C": [2.36, 2.36, 2.36, 2.36, 2.36, 2.36], "Mo": [2.79, 2.79, 2.94, 2.94, 2.94, 2.94, 2.94, 2.94]}, "guest's Bader charge, e": 1.1, "guest's Bader volume, Å³": 12.3, "guest's moment, μB": 0.0, "relaxation volume, Å³": 5.2, "those distances in the perfect crystal, Å": {"C": [2.19, 2.19, 2.19, 2.19, 2.19, 2.19], "Mo": [2.82, 2.82]}, "guest's distance from the site, Å": 0.0, "largest move of a host atom, Å": 0.17, "strain energy of the fixed cell, eV": 0.02, "atoms around the guest (x y z from it, Å)": "C 0.00 1.83 -1.49; C 0.00 1.83 1.49; C -1.58 -0.91 -1.49; C 1.58 -0.91 -1.49; C -1.58 -0.91 1.49; C 1.58 -0.91 1.49; Mo 0.00 0.00 -2.79; Mo 0.00 0.00 2.79; Mo -2.94 -0.01 0.00; Mo 2.94 -0.01 0.00; Mo -1.47 2.55 0.00; Mo 1.47 2.55 0.00; Mo -1.47 -2.54 0.00; Mo 1.47 -2.54 0.00"}}, "on the C site": {"solution energy, eV": {"against pure C": {"r²SCAN": 9.35, "PBEsol": 9.21, "RPBE": 9.2, "optB86b-vdW": 9.13}, "Mo-rich": {"r²SCAN": 8.92, "PBEsol": 8.76, "RPBE": 8.83, "optB86b-vdW": 8.68}, "C-rich": {"r²SCAN": 9.35, "PBEsol": 9.21, "RPBE": 9.2, "optB86b-vdW": 9.13}}, "agreement": "r²SCAN, PBEsol, RPBE and optB86b-vdW put its value against pure C from 9.13 to 9.35 eV, a spread of 2% of r²SCAN's value.", "in r²SCAN": {"guest's nearest atoms' distances, Å": {"Mo": [2.42, 2.42, 2.42, 2.42, 2.42, 2.42], "C": [2.82, 2.82, 2.94, 2.94, 2.94, 2.94, 2.94, 2.94]}, "guest's Bader charge, e": 0.06, "guest's Bader volume, Å³": 13.5, "guest's moment, μB": 0.0, "relaxation volume, Å³": 18.1, "those distances in the perfect crystal, Å": {"Mo": [2.19, 2.19, 2.19, 2.19, 2.19, 2.19], "C": [2.82, 2.82]}, "guest's distance from the site, Å": 0.0, "largest move of a host atom, Å": 0.23, "strain energy of the fixed cell, eV": 0.28, "atoms around the guest (x y z from it, Å)": "Mo -1.62 0.94 1.53; Mo 1.62 0.94 1.53; Mo 1.62 0.94 -1.53; Mo -1.62 0.94 -1.53; Mo 0.00 -1.88 1.53; Mo 0.00 -1.88 -1.53; C 0.00 0.00 2.82; C 0.00 0.00 -2.82; C -1.45 -2.56 0.00; C 1.45 -2.56 0.00; C -2.94 0.02 0.00; C 1.49 2.54 0.00; C 2.94 0.02 0.00; C -1.49 2.54 0.00"}}, "added, as an interstitial": {"solution energy, eV": {"r²SCAN": 12.16, "PBEsol": 11.84, "RPBE": 11.97, "optB86b-vdW": 11.88}, "agreement": "r²SCAN, PBEsol, RPBE and optB86b-vdW put it from 11.84 to 12.16 eV, a spread of 3% of r²SCAN's value.", "in r²SCAN": {"form": "The guest is on a site of C, 0.22 Å from its centre. An atom of C (2.1 Å from the guest) lies off the sites, 1.56 Å from an atom of C.", "guest's nearest atoms' distances, Å": {"C": [2.1], "Mo": [2.34, 2.34, 2.48, 2.48, 2.48, 2.48]}, "guest's Bader charge, e": 0.24, "guest's Bader volume, Å³": 12.5, "guest's moment, μB": 0.0, "relaxation volume, Å³": 22.5, "atoms around the guest (x y z from it, Å)": "C 1.82 -1.05 0.00; Mo -1.50 0.87 -1.58; Mo -1.50 0.87 1.58; Mo 0.19 -1.94 1.53; Mo 0.19 -1.94 -1.53; Mo 1.78 0.81 1.53; Mo 1.78 0.81 -1.53; C -2.79 -0.08 0.00; C -1.33 2.46 0.00; C 0.18 -0.10 2.84; C 0.18 -0.10 -2.84; C -1.25 -2.64 0.00; C 1.67 2.41 0.00; C 3.11 -0.17 0.00; C 1.70 -2.61 0.00", "strain energy of the fixed cell, eV": 0.43}}}, "compared": {"Mo-rich": {"lowest of these sites": {"r²SCAN": "Mo site", "PBEsol": "Mo site", "RPBE": "Mo site", "optB86b-vdW": "Mo site"}, "each route's highest saddle over the guest on its lowest site, eV": {"as an interstitial": {"r²SCAN": 9.1, "PBEsol": 8.97, "RPBE": 8.85, "optB86b-vdW": 8.85}, "by Mo vacancies": {"r²SCAN": 8.67, "PBEsol": 9.19, "RPBE": 8.23, "optB86b-vdW": 8.88}, "by C vacancies": {"r²SCAN": 7.57, "PBEsol": 7.29, "RPBE": 7.04, "optB86b-vdW": 7.18}}, "lowest of these routes": {"r²SCAN": "by C vacancies", "PBEsol": "by C vacancies", "RPBE": "by C vacancies", "optB86b-vdW": "by C vacancies"}}, "C-rich": {"lowest of these sites": {"r²SCAN": "Mo site", "PBEsol": "Mo site", "RPBE": "Mo site", "optB86b-vdW": "Mo site"}, "each route's highest saddle over the guest on its lowest site, eV": {"as an interstitial": {"r²SCAN": 9.53, "PBEsol": 9.42, "RPBE": 9.22, "optB86b-vdW": 9.3}, "by Mo vacancies": {"r²SCAN": 8.24, "PBEsol": 8.74, "RPBE": 7.87, "optB86b-vdW": 8.43}, "by C vacancies": {"r²SCAN": 8.85, "PBEsol": 8.64, "RPBE": 8.15, "optB86b-vdW": 8.53}}, "lowest of these routes": {"r²SCAN": "by Mo vacancies", "PBEsol": "by C vacancies", "RPBE": "by Mo vacancies", "optB86b-vdW": "by Mo vacancies"}}}, "notes_on_the_results": {"doubts": ["The route by Mo vacancies has doubts, which its own record lists.", "The route by C vacancies has doubts, which its own record lists."]}, "run_times": ["r²SCAN relaxation of the perfect supercell, in our DFT code (128 atoms): 54 s on 16 vCPUs (AMD EPYC).", "r²SCAN single points at the full cutoff, on the fine mesh with a search for lower electronic states, and on the coarse mesh, in our DFT code (128 atoms): 450 s on 16 vCPUs (AMD EPYC).", "single points in PBEsol, RPBE, optB86b-vdW, in our DFT code (128 atoms): 96 s on 8 vCPUs (AMD EPYC).", "relaxations of a reference crystal or molecule in each functional, in our DFT code, 8 runs (1 to 8 atoms): 5 to 18 s each on 8 vCPUs (AMD EPYC).", "a search for single sites' forms with the learned potential PET-OMat-S 1.0, which only proposes structures, 2 runs (128 atoms): 48 s each on 4 vCPUs (Intel Xeon).", "r²SCAN relaxations of one site, in our DFT code, 2 runs (128 atoms): 78 to 85 s each on 8 vCPUs (AMD EPYC 9755).", "r²SCAN single points at the full cutoff, on the fine mesh with a search for lower electronic states, and on the coarse mesh, in our DFT code, 7 runs (128 to 129 atoms): 29 to 37 s each on one H100.", "single points in PBEsol, RPBE, optB86b-vdW, in our DFT code, 3 runs (128 to 129 atoms): 12 to 30 s each on one H100.", "a search for forms and paths with the learned potential PET-OMat-S 1.0, which only proposes structures (129 atoms): 5,781 s on 8 vCPUs (AMD EPYC).", "a stretch of the search for the lowest path, which is many r²SCAN relaxations and elastic bands, in our DFT code (129 atoms): 814 s on one H100."]}